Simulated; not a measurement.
{"formula": "PdS", "space_group": "P4_2/m", "property": "relaxed structure and ground state", "method": {"name": "PBEsol", "program": "VASP 6.6.1", "in_general": "The crystal is relaxed with density functional theory in VASP, a plane-wave PAW code, using PBEsol, a GGA functional, with spin. DFT starts from a learned potential's guess (PET-MAD or PET-OMat) where that lies near the starting structure, and from the starting structure too where the guess goes far. A few collinear magnetic orders are tried wherever a moment survives, and the relaxation keeps the starting symmetry unless such an order lowers it. All this is at 0 K, for perfectly ordered crystals, without zero-point energy, spin–orbit coupling, a Hubbard U or long-range dispersion forces. VASP gives the energies, forces and stresses, and our own optimiser moves the atoms and the cell, with the stress corrected for the finite cutoff."}, "values": {"volume_Å3_per_atom": 16.87, "density_g_per_cm3": 6.82, "formation_energy_eV_per_atom": -0.436, "band_gap_eV": 0.0, "magnetic_order": "none"}, "structure": {"cell": {"a": 6.404, "c": 6.581}, "sites": [["Pd", "2c", 0, 0.5, 0], ["Pd", "2e", 0, 0, 0.25], ["Pd", "4j", 0.4712, 0.2582, 0], ["S", "8k", 0.1946, 0.3067, 0.2278]], "relaxed_in": "PBEsol", "starting_structure": "a measured one from the Crystallography Open Database", "before_relaxation": {"space_group": "P4_2/m", "cell": {"a": 6.429, "c": 6.611}, "sites": [["Pd", "2c", 0, 0.5, 0], ["Pd", "2e", 0, 0, 0.25], ["Pd", "4j", 0.4678, 0.2571, 0], ["S", "8k", 0.1936, 0.3075, 0.229]]}}, "measured": ["Measured at an unlisted temperature: a = 6.429 Å and c = 6.611 Å (Brese et al., Acta Crystallographica C, 1985; COD 9013399). The relaxed volume is 1.2% smaller. In the measured cell, the relaxed fractional coordinates put every atom within 0.03 Å of its measured place."], "notes_on_the_results": {"notes": ["Relaxed PdS: space group P4_2/m, 16 atoms in the primitive cell, 16.87 Å³ per atom, 6.82 g/cm³", "Neighbours: Pd1 has 8 S (4 at 2.31 and 4 at 3.30 Å) [PdS₄ square, angles 81 to 99°]. Pd2 has 4 S at 2.33 Å [PdS₄ square]. Pd3 has 4 S (2 at 2.32 and 2 at 2.34 Å) [PdS₄ square, angles 80 to 101°]. S has 5 Pd (4 at 2.31 to 2.34 and 1 at 3.30 Å). The shortest Pd–Pd distance is 3.12 Å.", "Formation energy: −0.436 eV per atom, from fcc Pd (space group Fm-3m, ferromagnetic in PBEsol, unlike the real metal) and orthorhombic S₈ (space group Fddd).", "Magnetism: no moments. No lower state came from starting with parallel spins.", "Band gap (PBEsol): none, or under 0.05 eV, as the valence and conduction bands touch or nearly do. They are at most 0.03 eV apart, and the search goes no further. The density of states at the Fermi level, averaged over about 0.1 eV, is under 0.02 per eV per atom."]}, "run_times": {"this_calculation": ["VASP, PBEsol single point, 4 runs (16 atoms): from 37 s (96 k-points, light settings) to 92 s (3×3×3 k-mesh, spin-polarised, light settings) on 32 vCPUs, summing to 4.2 min.", "The learned potential PET-OMat, finite-difference Hessian to precondition DFT's relaxation (16 atoms): 12 s on 4 vCPUs (Intel Xeon).", "VASP, PBEsol relaxation (16 atoms, 96 k-points, 3 steps): 95 s on 32 vCPUs (Intel Xeon).", "VASP, PBEsol single point with band energies (16 atoms, 180 k-points, bands at 306 k-points): 9.2 min on 32 vCPUs (AMD EPYC).", "Together these used 8.0 vCPU-hours."]}}